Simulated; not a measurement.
{"formula": "IrPdGe2", "space_group": "Pmn2_1", "property": "electric field gradients and quadrupole couplings", "method": {"name": "r²SCAN", "program": "our DFT code", "known_error": "These runs use's own PAW data, which differ from the ground state's."}, "notes": ["The gradients are for atoms at rest. Vzz is the tensor's principal value of largest size. A coupling is the size of eQVzz/h, for the isotope's tabulated quadrupole moment Q (Stone, IAEA, INDC(NDS)-0833, 2021). A site's number counts its element's sites in the structure's order.", "Spin–orbit coupling is left out, which can move the gradients at and beside Ir. In our tests it moved some heavy elements' by next to nothing, and Bi's in Bi₂Se₃ by over half."], "caution": "Some of these results are doubtful; see the notes after them.", "structure": {"cell": {"a": 3.639, "b": 5.568, "c": 6.231}, "sites": [["Ir", "2a", 0, 0.2489, 0], ["Pd", "2a", 0, 0.7468, 0.1008], ["Ge", "2a", 0, 0.0538, 0.3796], ["Ge", "2a", 0, 0.5644, 0.7157]], "relaxed_in": "r²SCAN", "starting_structure": "a calculated one from the Open Quantum Materials Database"}, "values": {"sites": {"Ir": {"Vzz_1e21_V_per_m2": 9.77, "asymmetry": 0.72, "Vzz_axis": "along a", "isotope": "191Ir", "quadrupole_coupling_size_MHz": 193, "highest_NQR_line_MHz": 104}, "Pd": {"Vzz_1e21_V_per_m2": 5.26, "asymmetry": 0.63, "isotope": "105Pd", "quadrupole_coupling_size_MHz": 83.9, "highest_NQR_line_MHz": 23.6}, "Ge1": {"Vzz_1e21_V_per_m2": -2.29, "asymmetry": 0.41, "isotope": "73Ge", "quadrupole_coupling_size_MHz": 10.8, "highest_NQR_line_MHz": 1.78}, "Ge2": {"Vzz_1e21_V_per_m2": 11.8, "asymmetry": 0.9, "isotope": "73Ge", "quadrupole_coupling_size_MHz": 56.0, "highest_NQR_line_MHz": 8.69}}}, "ground_state": {"method": "r²SCAN", "program": "our DFT code", "energy_above_hull_meV_per_atom": 0, "magnetic_order": "none"}, "notes_on_the_results": {"notes": ["By Löwdin's projections in our DFT code, Ir's d orbitals hold 8.10 electrons, and dxy + dx²−y² − (dxz + dyz)/2 − dz² is −0.11, with z along the axis of Vzz. These counts move charge from anions to cations, so they compare only between sites with like neighbours, and to about 0.03 electron. A positive imbalance makes Vzz more positive, but uneven p orbitals, which aren't counted, often outweigh it.", "The gradient at Pd is what is left of large parts that cancel. In our repeats of gradients over 0.3 × 10²¹ V/m² that passed our other checks, our DFT code's and VASP's sizes differed by over a quarter at 3 of 36 sites of Pd.", "The gradient at Ir is less sure than the known error says.", "At Pd, Ge1 and Ge2, a coarser mesh of k-points may change the gradient by up to a quarter, or by 0.04 × 10²¹ V/m² where it is small.", "Where the asymmetry is near 1, Vzz's sign and axis say little."]}, "run_times": {"this_property": ["Our DFT code, r²SCAN single point with electric field gradients (8 atoms, 3,168 k-points): 4.4 min on 4 vCPUs (Intel Xeon).", "Our DFT code, r²SCAN single point with electric field gradients on a coarser k-mesh as a check (8 atoms, 1,456 k-points): 2.3 min on 4 vCPUs (Intel Xeon).", "Our DFT code, r²SCAN single point (8 atoms, 672 k-points): 43 s on 4 vCPUs (AMD EPYC).", "Together these used 30 vCPU-minutes."]}}